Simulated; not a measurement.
{"material": "amorphous B₅₉P₂₃Al₁₈ oxide", "nominal_atomic_percent": {"Al": 6.59, "B": 21.61, "O": 63.37, "P": 8.42}, "how_its_cells_were_made": "The learned potential PET-MAD-S 1.6 cooled 6 melts of about 98 atoms (starting temperature 3400 to 4100 K) at 93 to 110 K/ps, with its pressure corrected to DFT's, to 45% of their starting temperature, and then to 300 K in a few ps. VASP, in r²SCAN+rVV10 without spin, then relaxed each glass's atoms and volume at 0 K. Springs kept the hot anions from pairing. So fast a quench leaves more disorder than a real glass has, and the composition may really crystallise or unmix.", "cell": "Number 1 of 6. One cell's values scatter about the glass's.", "atoms_in_the_cell": {"Al": 7, "B": 21, "O": 62, "P": 8}, "structure": {"method": "A learned potential's quench, last relaxed in r²SCAN+rVV10 by our DFT code.", "cubic_cell_side_angstrom": 10.81, "positions_angstrom": {"Al": [[2.36, 4.68, 8.33], [6.09, 8.15, 9.92], [6.61, 2.18, 5.92], [0.52, 2.08, 9.74], [7.74, 2.75, 1.33], [4.07, 6.11, 3.69], [3.37, 0.56, 1.97]], "B": [[1.9, 2.39, 7.12], [8.73, 5.16, 4.94], [1.1, 10.75, 3.21], [8.89, 3.46, 9.46], [6.69, 7.11, 7.44], [6.89, 9.84, 4.34], [0.13, 9.9, 9.78], [9.6, 8.97, 7.92], [1.24, 5.61, 10.54], [1.76, 7.25, 4.65], [10.25, 6.96, 0.97], [10.0, 6.91, 6.33], [1.45, 2.58, 1.74], [4.01, 9.57, 8.57], [6.27, 0.55, 2.43], [5.67, 7.91, 5.29], [10.58, 7.84, 3.25], [1.68, 6.78, 6.9], [3.45, 2.51, 8.86], [8.35, 8.7, 0.74], [9.73, 9.82, 2.31]], "O": [[5.94, 8.9, 4.34], [9.07, 7.53, 0.64], [0.81, 2.42, 0.6], [4.76, 7.01, 10.39], [7.03, 7.39, 8.69], [0.67, 1.63, 6.7], [0.76, 3.31, 2.83], [0.98, 9.34, 0.01], [7.43, 5.25, 4.22], [4.86, 6.93, 4.94], [8.25, 3.23, 10.6], [6.82, 4.03, 2.13], [2.45, 6.35, 7.92], [6.52, 3.37, 7.18], [2.79, 9.2, 9.19], [10.0, 2.89, 8.99], [9.54, 8.09, 6.93], [7.07, 8.76, 0.38], [10.04, 10.78, 5.59], [9.78, 4.59, 4.0], [3.75, 3.77, 9.01], [9.55, 8.76, 3.17], [7.81, 9.75, 5.43], [6.86, 1.3, 1.49], [10.65, 10.78, 2.67], [1.89, 3.72, 6.94], [2.66, 2.14, 2.09], [7.11, 0.01, 3.47], [5.39, 0.96, 6.22], [4.4, 1.52, 8.5], [10.17, 2.27, 4.65], [4.29, 6.58, 1.98], [2.37, 6.37, 3.85], [1.28, 0.65, 4.45], [0.14, 0.37, 9.53], [8.26, 4.48, 8.6], [3.09, 0.02, 0.24], [2.5, 6.08, 0.29], [6.85, 5.8, 6.97], [0.59, 7.93, 4.32], [9.15, 6.43, 5.39], [5.01, 4.62, 3.73], [3.03, 1.65, 6.43], [8.58, 4.23, 6.1], [8.07, 1.29, 6.33], [9.17, 2.67, 2.43], [5.17, 9.41, 9.12], [2.08, 2.05, 8.67], [2.22, 7.56, 5.92], [0.02, 6.99, 2.22], [1.29, 4.59, 9.71], [2.19, 10.26, 2.67], [9.04, 9.86, 1.15], [0.36, 6.35, 6.74], [3.13, 8.42, 0.82], [3.79, 10.21, 7.33], [6.64, 2.85, 4.33], [6.2, 8.03, 6.56], [4.95, 0.3, 2.5], [10.31, 8.9, 9.07], [8.86, 10.17, 7.69], [0.08, 6.23, 0.02]], "P": [[10.15, 3.27, 3.37], [3.71, 6.93, 0.65], [8.61, 10.71, 6.28], [6.47, 4.21, 3.59], [0.19, 1.19, 5.36], [2.5, 9.5, 10.69], [7.57, 4.48, 7.26], [4.16, 0.88, 7.1]]}}, "density": {"method": "The volume that VASP's r²SCAN+rVV10 gave after the learned potential's quench.", "known_error": "It was 4% from the measured density (root mean square) in 45 oxide glasses and dense films.", "g_per_cm3": 2.18}, "thermal_conductivity": {"method": "Calculated by the harmonic theory of Allen and Feldman, in r²SCAN+rVV10 without spin, by our plane-wave PAW DFT code. That relaxed the cell's atoms again at its volume, to 0.003 eV/Å, and found its force constants by perturbation theory, at 500 eV and Γ. They were interpolated to 4×4×4 wavevectors, with the long-ranged forces of the Born charges. A mode's diffusivity sums its couplings to the others by the heat flux, and we gave that sum's delta function a Gaussian's standard deviation of 1.8 meV, which is four spacings of the lower half of the modes. The modes have Bose–Einstein statistics, and the structure is frozen at every temperature. Anharmonicity, the long free paths of sound waves, any electrons' heat and a film's interfaces are left out.", "known_error": "It usually reads low, and it failed its check on films. For about 55 bulk oxide glasses at room temperature, it gave a median 0.8 of the measured value, and 0.65 to 1.1 for eight in ten. About a quarter of those were measured as diffusivities, which we multiplied by our own heat capacities. For 19 oxide and nitride films the median was 0.8 too, but that range was 0.5 to 1.6, and it predicted the changes between one laboratory's films no better than assuming none. In–Zn and In–Ga–Zn oxides read 0.45 to 0.75, and no oxide of Hf or Zr could be checked. Other temperatures are nearly unchecked, and the cold values can be much lower still, as Si₃N₄'s was at 100 K.", "at_300_k_w_per_m_k": 0.718, "along_x_y_and_z_at_300_k_w_per_m_k": [0.742, 0.64, 0.77], "by_temperature_w_per_m_k": {"100 K": 0.364, "150 K": 0.491, "200 K": 0.586, "250 K": 0.659, "300 K": 0.718, "400 K": 0.804, "500 K": 0.863, "600 K": 0.905}}, "dielectric_response": {"method": "Perturbation theory in r²SCAN+rVV10 by our DFT code, on a shifted 2×2×2 mesh, with the ions' part from the harmonic modes at Γ. One soft mode can dominate that part in a cell.", "known_error": "These weren't themselves checked against measurements. In 356 oxide cells both constants were a median 2% above those of a method in VASP, whose static constant erred by about 25% against measured oxides. That one was 1.6 to 1.8 times too high for five of nine films with much La or Zr, and only 0.4 to 0.6 of the four highest measured constants, those of Nb₂O₅, SrTa₂O₆, LaLuO₃ and a bismuth borate.", "electronic_dielectric_constant": 2.24, "static_dielectric_constant": 4.24, "mean_born_charges_e": {"Al": 2.81, "B": 2.26, "O": -1.54, "P": 3.55}}, "run_times": ["r²SCAN+rVV10 relaxation, perturbation theory with a field and Allen–Feldman sums in our DFT code (98 atoms): 325 s on 16 vCPUs (AMD EPYC)."]}